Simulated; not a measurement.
{"series": "Responses to fields and strains: Fluorite oxides with 2 Al on cation sites and 1 anion vacancy, in a cell of 32 formula units, stress-free", "what_changes": "the host", "about": "These values are gathered from the members' own records, and the series may have further members that aren't given here. A pair of members is compared in the methods that have both. The methods disagree on it if two put it in opposite orders, each by more than any stated margin, and it's otherwise too close to tell if one is within that margin. Signs are counted likewise. A percentage is null where the mean size is within the margin. Agreement between methods doesn't show that they're right.", "quantities": [{"quantity": "the polar phase's mean static permittivity", "methods_and_checks": ["DFT, for one domain at 0 K, from structures that the learned potential PET-MAD proposed. Each functional has its own relaxations. Against measurements, the static permittivity of stress-free cells in r²SCAN+rVV10 had errors of −31 to +145% (8 values) in HfO2 and its alloys and −11 to +27% (6 values) in ZrO2 and its alloys."], "members": [{"member": "Hf0.5Zr0.5O2", "r²SCAN+rVV10": 25.3, "r²SCAN": 25.8, "PBEsol": 26.8, "LDA": 25.5, "HSE06": 24.8}, {"member": "HfO2", "r²SCAN+rVV10": 23.1, "r²SCAN": 23.3, "PBEsol": 24.4, "LDA": 23.2, "HSE06": 22.4}, {"member": "ZrO2", "r²SCAN+rVV10": 29.5, "r²SCAN": 29.7, "PBEsol": 31.2, "LDA": 31.0, "HSE06": 28.1}, {"member": "Hf0.75Zr0.25O2", "r²SCAN+rVV10": 23.8, "r²SCAN": 24.1, "PBEsol": 25.2, "LDA": 24.1, "HSE06": 23.2}, {"member": "Hf0.25Zr0.75O2", "r²SCAN+rVV10": 27.5, "r²SCAN": 27.9, "PBEsol": 29.2, "LDA": 28.1, "HSE06": 26.6}], "agreement": {"margin": 0.3, "all methods": {"on_each_member's_sign": {"agree": 5, "disagree": 0}, "on_each_pair's_order": {"agree": 10, "disagree": 0}}, "r²SCAN against r²SCAN+rVV10": {"on_each_member's_sign": {"agree": 5, "disagree": 0}, "on_each_pair's_order": {"agree": 10, "disagree": 0}, "mean_difference": 0.32, "mean_absolute_difference_as_percent_of_the_mean_size": 1.2, "mean_absolute_difference_in_changes_between_members_as_percent_of_their_mean_size": 4.8}, "PBEsol against r²SCAN+rVV10": {"on_each_member's_sign": {"agree": 5, "disagree": 0}, "on_each_pair's_order": {"agree": 10, "disagree": 0}, "mean_difference": 1.52, "mean_absolute_difference_as_percent_of_the_mean_size": 5.9, "mean_absolute_difference_in_changes_between_members_as_percent_of_their_mean_size": 6.7}, "LDA against r²SCAN+rVV10": {"on_each_member's_sign": {"agree": 5, "disagree": 0}, "on_each_pair's_order": {"agree": 10, "disagree": 0}, "mean_difference": 0.54, "mean_absolute_difference_as_percent_of_the_mean_size": 2.1, "mean_absolute_difference_in_changes_between_members_as_percent_of_their_mean_size": 19.4}, "HSE06 against r²SCAN+rVV10": {"on_each_member's_sign": {"agree": 5, "disagree": 0}, "on_each_pair's_order": {"agree": 10, "disagree": 0}, "mean_difference": -0.82, "mean_absolute_difference_as_percent_of_the_mean_size": 3.2, "mean_absolute_difference_in_changes_between_members_as_percent_of_their_mean_size": 12.7}}}, {"quantity": "the polar phase's e33, in C/m²", "methods_and_checks": ["DFT, for one domain at 0 K, from structures that the learned potential PET-MAD proposed. Each functional has its own relaxations. Signs are for an axis along the polarisation, as counted from the fluorite structure. This quantity wasn't checked against measurements in HfO2 or ZrO2."], "members": [{"member": "Hf0.5Zr0.5O2", "r²SCAN+rVV10": -1.37, "r²SCAN": -1.15, "PBEsol": -1.39, "LDA": -1.49, "HSE06": -1.12}, {"member": "HfO2", "r²SCAN+rVV10": -1.47, "r²SCAN": -1.22, "PBEsol": -1.45, "LDA": -1.34, "HSE06": -1.2}, {"member": "ZrO2", "r²SCAN+rVV10": -1.41, "r²SCAN": -1.07, "PBEsol": -1.49, "LDA": -2.04, "HSE06": -0.94}, {"member": "Hf0.75Zr0.25O2", "r²SCAN+rVV10": -1.43, "r²SCAN": -1.2, "PBEsol": -1.45, "LDA": -1.44, "HSE06": -1.18}, {"member": "Hf0.25Zr0.75O2", "r²SCAN+rVV10": -1.37, "r²SCAN": -1.1, "PBEsol": -1.45, "LDA": -1.69, "HSE06": -1.05}], "agreement": {"margin": 0.015, "all methods": {"on_each_member's_sign": {"agree": 5, "disagree": 0}, "on_each_pair's_order": {"agree": 0, "disagree": 10}}, "r²SCAN against r²SCAN+rVV10": {"on_each_member's_sign": {"agree": 5, "disagree": 0}, "on_each_pair's_order": {"agree": 7, "disagree": 2, "too_close_to_tell": 1}, "mean_difference": 0.262, "mean_absolute_difference_as_percent_of_the_mean_size": 18.6, "mean_absolute_difference_in_changes_between_members_as_percent_of_their_mean_size": 107.7}, "PBEsol against r²SCAN+rVV10": {"on_each_member's_sign": {"agree": 5, "disagree": 0}, "on_each_pair's_order": {"agree": 4, "disagree": 2, "too_close_to_tell": 4}, "mean_difference": -0.036, "mean_absolute_difference_as_percent_of_the_mean_size": 3.1, "mean_absolute_difference_in_changes_between_members_as_percent_of_their_mean_size": 100.0}, "LDA against r²SCAN+rVV10": {"on_each_member's_sign": {"agree": 5, "disagree": 0}, "on_each_pair's_order": {"agree": 2, "disagree": 7, "too_close_to_tell": 1}, "mean_difference": -0.19, "mean_absolute_difference_as_percent_of_the_mean_size": 17.2, "mean_absolute_difference_in_changes_between_members_as_percent_of_their_mean_size": 703.8}, "HSE06 against r²SCAN+rVV10": {"on_each_member's_sign": {"agree": 5, "disagree": 0}, "on_each_pair's_order": {"agree": 7, "disagree": 2, "too_close_to_tell": 1}, "mean_difference": 0.312, "mean_absolute_difference_as_percent_of_the_mean_size": 22.1, "mean_absolute_difference_in_changes_between_members_as_percent_of_their_mean_size": 196.2}}}, {"quantity": "the polar phase's d33 with its plane clamped, in pm/V", "methods_and_checks": ["DFT, for one domain at 0 K, from structures that the learned potential PET-MAD proposed. Each functional has its own relaxations. Signs are for an axis along the polarisation, as counted from the fluorite structure. This quantity wasn't checked against measurements in HfO2 or ZrO2."], "members": [{"member": "Hf0.5Zr0.5O2", "r²SCAN+rVV10": -3.8, "r²SCAN": -3.04, "PBEsol": -4.26, "LDA": -4.21, "HSE06": -2.89}, {"member": "HfO2", "r²SCAN+rVV10": -4.12, "r²SCAN": -3.17, "PBEsol": -4.29, "LDA": -3.41, "HSE06": -3.04}, {"member": "ZrO2", "r²SCAN+rVV10": -4.19, "r²SCAN": -2.97, "PBEsol": -5.15, "LDA": -8.21, "HSE06": -2.5}, {"member": "Hf0.75Zr0.25O2", "r²SCAN+rVV10": -3.88, "r²SCAN": -3.09, "PBEsol": -4.31, "LDA": -3.79, "HSE06": -2.99}, {"member": "Hf0.25Zr0.75O2", "r²SCAN+rVV10": -3.94, "r²SCAN": -2.99, "PBEsol": -4.82, "LDA": -5.53, "HSE06": -2.78}], "agreement": {"margin": 0.05, "all methods": {"on_each_member's_sign": {"agree": 5, "disagree": 0}, "on_each_pair's_order": {"agree": 0, "disagree": 10}}, "r²SCAN against r²SCAN+rVV10": {"on_each_member's_sign": {"agree": 5, "disagree": 0}, "on_each_pair's_order": {"agree": 3, "disagree": 4, "too_close_to_tell": 3}, "mean_difference": 0.934, "mean_absolute_difference_as_percent_of_the_mean_size": 23.4, "mean_absolute_difference_in_changes_between_members_as_percent_of_their_mean_size": 105.9}, "PBEsol against r²SCAN+rVV10": {"on_each_member's_sign": {"agree": 5, "disagree": 0}, "on_each_pair's_order": {"agree": 6, "disagree": 1, "too_close_to_tell": 3}, "mean_difference": -0.58, "mean_absolute_difference_as_percent_of_the_mean_size": 14.6, "mean_absolute_difference_in_changes_between_members_as_percent_of_their_mean_size": 199.0}, "LDA against r²SCAN+rVV10": {"on_each_member's_sign": {"agree": 5, "disagree": 0}, "on_each_pair's_order": {"agree": 6, "disagree": 4}, "mean_difference": -1.04, "mean_absolute_difference_as_percent_of_the_mean_size": 34.2, "mean_absolute_difference_in_changes_between_members_as_percent_of_their_mean_size": 1092.2}, "HSE06 against r²SCAN+rVV10": {"on_each_member's_sign": {"agree": 5, "disagree": 0}, "on_each_pair's_order": {"agree": 3, "disagree": 6, "too_close_to_tell": 1}, "mean_difference": 1.15, "mean_absolute_difference_as_percent_of_the_mean_size": 28.8, "mean_absolute_difference_in_changes_between_members_as_percent_of_their_mean_size": 181.4}}}, {"quantity": "the tetragonal phase's mean static permittivity", "methods_and_checks": ["DFT, for one domain at 0 K, from structures that the learned potential PET-MAD proposed. Each functional has its own relaxations. Against measurements, the static permittivity of stress-free cells in r²SCAN+rVV10 had errors of −31 to +145% (8 values) in HfO2 and its alloys and −11 to +27% (6 values) in ZrO2 and its alloys."], "members": [{"member": "Hf0.5Zr0.5O2", "note": "In r²SCAN+rVV10, r²SCAN and HSE06 the tetragonal cell has distorted with the cell's own period, and only 42 to 76% of the Hf and Zr that could have eight bonds keep them. That can halve its permittivity. The other methods are in a less distorted form. In r²SCAN+rVV10 the tetragonal cell would deform if it were wholly free, so its permittivity is only that of a held cell. The other methods weren't tested for that. The tetragonal phase's ions don't respond linearly to fields of ±1 MV/cm in r²SCAN+rVV10, so its linear values may hold only for much smaller ones. The tetragonal phase's atoms moved further after its cell was relaxed, which leaves a stress of 0.9 GPa in r²SCAN.", "PBEsol": 50.3, "LDA": 41.6, "HSE06": 31.3}, {"member": "HfO2", "note": "In every method the tetragonal cell has distorted with the cell's own period, and only 46 to 50% of the Hf and Zr that could have eight bonds keep them. That can halve its permittivity.", "r²SCAN+rVV10": 28.7, "r²SCAN": 29.8, "PBEsol": 31.0, "LDA": 28.9, "HSE06": 29.0}, {"member": "ZrO2", "r²SCAN+rVV10": 41.5, "r²SCAN": 47.1, "PBEsol": 44.3, "LDA": 36.4, "HSE06": 45.4}, {"member": "Hf0.75Zr0.25O2", "note": "In every method the tetragonal cell has distorted with the cell's own period, and only 61 to 69% of the Hf and Zr that could have eight bonds keep them. That can halve its permittivity. In r²SCAN+rVV10 the tetragonal cell would deform if it were wholly free, so its permittivity is only that of a held cell. The other methods weren't tested for that.", "PBEsol": 52.5, "LDA": 38.8, "HSE06": 44.8}, {"member": "Hf0.25Zr0.75O2", "note": "Its own record lists a doubt. In r²SCAN+rVV10 the tetragonal cell would deform if it were wholly free, so its permittivity is only that of a held cell. The other methods weren't tested for that.", "PBEsol": 53.3, "LDA": 39.1, "HSE06": 51.2}]}, {"quantity": "the monoclinic phase's mean static permittivity", "methods_and_checks": ["DFT, for one domain at 0 K, from structures that the learned potential PET-MAD proposed. Each functional has its own relaxations. Against measurements, the static permittivity of stress-free cells in r²SCAN+rVV10 had errors of −31 to +145% (8 values) in HfO2 and its alloys and −11 to +27% (6 values) in ZrO2 and its alloys."], "members": [{"member": "Hf0.5Zr0.5O2", "r²SCAN+rVV10": 18.0, "r²SCAN": 18.3, "PBEsol": 18.9, "LDA": 18.1, "HSE06": 17.7}, {"member": "HfO2", "r²SCAN+rVV10": 17.0, "r²SCAN": 17.3, "PBEsol": 17.8, "LDA": 17.2, "HSE06": 16.7}, {"member": "ZrO2", "r²SCAN+rVV10": 19.0, "r²SCAN": 19.3, "PBEsol": 19.9, "LDA": 18.9, "HSE06": 18.6}, {"member": "Hf0.75Zr0.25O2", "r²SCAN+rVV10": 17.4, "r²SCAN": 17.8, "PBEsol": 18.3, "LDA": 17.6, "HSE06": 17.2}, {"member": "Hf0.25Zr0.75O2", "r²SCAN+rVV10": 18.5, "r²SCAN": 18.8, "PBEsol": 19.4, "LDA": 18.5, "HSE06": 18.2}], "agreement": {"margin": 0.2, "all methods": {"on_each_member's_sign": {"agree": 5, "disagree": 0}, "on_each_pair's_order": {"agree": 10, "disagree": 0}}, "r²SCAN against r²SCAN+rVV10": {"on_each_member's_sign": {"agree": 5, "disagree": 0}, "on_each_pair's_order": {"agree": 10, "disagree": 0}, "mean_difference": 0.32, "mean_absolute_difference_as_percent_of_the_mean_size": 1.8, "mean_absolute_difference_in_changes_between_members_as_percent_of_their_mean_size": 3.9}, "PBEsol against r²SCAN+rVV10": {"on_each_member's_sign": {"agree": 5, "disagree": 0}, "on_each_pair's_order": {"agree": 10, "disagree": 0}, "mean_difference": 0.88, "mean_absolute_difference_as_percent_of_the_mean_size": 4.9, "mean_absolute_difference_in_changes_between_members_as_percent_of_their_mean_size": 3.9}, "LDA against r²SCAN+rVV10": {"on_each_member's_sign": {"agree": 5, "disagree": 0}, "on_each_pair's_order": {"agree": 10, "disagree": 0}, "mean_difference": 0.08, "mean_absolute_difference_as_percent_of_the_mean_size": 0.7, "mean_absolute_difference_in_changes_between_members_as_percent_of_their_mean_size": 15.7}, "HSE06 against r²SCAN+rVV10": {"on_each_member's_sign": {"agree": 5, "disagree": 0}, "on_each_pair's_order": {"agree": 10, "disagree": 0}, "mean_difference": -0.3, "mean_absolute_difference_as_percent_of_the_mean_size": 1.7, "mean_absolute_difference_in_changes_between_members_as_percent_of_their_mean_size": 7.8}}}]}